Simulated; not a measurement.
{"formula": "HfZr2N4", "space_group": "Cmcm", "property": "band gap", "method": {"name": "HSE06, without phonons or spin–orbit coupling, but for the values that name the coupling", "program": "dft"}, "notes": ["HSE06's band edges were sought on its k-mesh, at points where the ground state's bands lie at or near their edges, and where its own levels pointed to a narrower gap. So a place that symmetry doesn't fix is usually taken from those bands, and is only rough.", "The change that spin–orbit coupling makes to the gap is from HSE06 made self-consistent with it.", "Coordinates of k are in the reciprocal axes of the conventional cell."], "values": {"band_gap_eV": 0.72, "gap_type": "indirect", "valence_top_at": "Γ", "conduction_bottom_at": "near k = (0, 0.67, 0)", "least_direct_gap_eV": 0.97, "least_direct_gap_at": "near k = (0, 0.67, 0)", "band_gap_with_spin_orbit_eV": 0.72, "least_direct_gap_with_spin_orbit_eV": 0.97}, "structure": {"cell": {"a": 3.112, "b": 10.432, "c": 10.482}, "sites": [["Hf", "4c", 0, 0.1163, 0.25], ["Zr", "8f", 0, 0.3686, 0.0742], ["N", "4a", 0, 0, 0], ["N", "4c", 0, 0.4769, 0.25], ["N", "8f", 0, 0.271, 0.6224]], "relaxed_in": "r²SCAN", "starting_structure": "a calculated one from the Alexandria database"}, "ground_state": {"method": "r²SCAN", "program": "dft", "energy_above_hull_meV_per_atom": 59, "band_gap_eV": 0.26, "band_gap_with_spin_orbit_eV": 0.26, "magnetic_order": "none"}, "notes_on_the_results": {"on_the_method": {"known_error": "In our tests on 27 semiconductors to which it gave under 1 eV, HSE06 missed the measured gap by 0.2 eV on average."}}, "run_times": {"this_property": ["HSE06 single point with band energies, 3 runs (14 atoms): from 9 s (24 k-points, bands at 1 k-point) to 91 s (96 k-points, bands at 3 k-points) on 16 vCPUs, summing to 2.2 min.", "HSE06+SOC single point with band energies (14 atoms, 24 k-points, bands at 1 k-point): 69 s on 16 vCPUs (AMD EPYC).", "Together these used 53 vCPU-minutes."]}}